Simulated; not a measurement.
{"material": "amorphous Al₀.₇Ti₀.₃O₁.₆₅ on monolayer WSe₂", "family": "amorphous insulators on monolayer channels", "design": {"channel": "WSe2", "host": "Al", "guest": "Ti", "share": 0.3, "nitrogen": 0}, "what": "one cell of amorphous Al₀.₇Ti₀.₃O₁.₆₅", "formula": "Al30Ti13O71", "method": "Quenched from the melt with the learned potential PET-MAD, which also gave the vibrations, and relaxed with its cell in r²SCAN (our DFT code). The gap with vibrations is from one snapshot, so its difference from the gap at rest is noisy. A gap is at Γ. It passes over one filled level for every 20 anions, and up to as many empty ones that are spread over fewer than ten atoms. The optical permittivity is from r²SCAN in VASP.", "check_against_measurements": {"summary": "This method failed its check, against 20 barriers for holes by photoemission on MoS₂ and WS₂ of one or more layers. A change of insulator was 1.31 eV off (root mean square), where 0.5 was allowed and predicting no change gives 1.28. The values were 1.0 eV off, and the worst, one each of TiO₂ and ZnO, 2.5 eV. Three changes of channel on silica were 0.95 eV off, against 0.57. Six conduction edges by internal photoemission were from 0.4 eV too low to 1.4 eV too high. These figures are from before hydrogen was tethered to the anions in the melt. The channel's gap, which the barrier for electrons subtracts, is unchecked, as are the density, the permittivity and the bonds.", "properties": {}}, "caveats": ["By our own rule, a cell is partly crystallised if its cations' strongest Bragg peak is over half a perfect crystal's. Glassy ones have 0.15 to 0.4 of it, and some lie between.", "The hybrid's gaps of these glasses can miss those of real films by about 2 eV either way. Silica's is 9.9 eV against a measured 8.9 (Afanas'ev and Stesmans, 2000)."], "quench_ps": 13.8, "partly_crystallised": false, "density_g_cm3": 2.877, "optical_permittivity_zz": 2.985, "gap_ev": {"r2scan": 3.533, "hse06": 4.935, "dielectric_dependent_pbe0": 6.636, "dielectric_dependent_pbe0_with_vibrations": 6.224}, "cations": {"Al": {"anions_around": 4.3, "median_bond_angstrom": 1.792}, "Ti": {"anions_around": 4.846, "median_bond_angstrom": 1.909}}, "largest_force_left_ev_angstrom": 0.046, "structure_from_learned_potential": {"lattice_angstrom": [[11.428, 0.0, 0.0], [0.0, 11.428, 0.0], [0.0, 0.0, 11.428]], "sites_fractional": [["O", 0.3947, 0.7801, 0.3085], ["O", 0.483, 0.6188, 0.4866], ["O", 0.5844, 0.9499, 0.4039], ["Al", 0.687, 0.2348, 0.1949], ["O", 0.3467, 0.2651, 0.6255], ["Ti", 0.247, 0.8886, 0.659], ["Al", 0.1193, 0.428, 0.6981], ["O", 0.9666, 0.441, 0.7058], ["Ti", 0.837, 0.1012, 0.3447], ["Ti", 0.6512, 0.6154, 0.459], ["O", 0.8422, 0.7174, 0.9758], ["O", 0.3599, 0.1889, 0.8233], ["O", 0.4603, 0.645, 0.102], ["O", 0.2646, 0.0439, 0.692], ["O", 0.2681, 0.7943, 0.0943], ["Ti", 0.9701, 0.8176, 0.924], ["Al", 0.7049, 0.4348, 0.7246], ["Ti", 0.5216, 0.7251, 0.2152], ["O", 0.4855, 0.9648, 0.8549], ["Al", 0.6818, 0.3392, 0.4676], ["O", 0.3875, 0.2754, 0.1929], ["Al", 0.9846, 0.2428, 0.1446], ["Al", 0.9684, 0.7787, 0.6323], ["Al", 0.3769, 0.2757, 0.4744], ["O", 0.044, 0.3534, 0.2405], ["O", 0.8453, 0.2072, 0.1942], ["O", 0.5571, 0.3716, 0.7057], ["O", 0.0786, 0.5041, 0.3883], ["Al", 0.8443, 0.0168, 0.6398], ["O", 0.7846, 0.0435, 0.4989], ["O", 0.517, 0.3631, 0.4817], ["O", 0.1177, 0.2837, 0.6603], ["Al", 0.2592, 0.7707, 0.9442], ["O", 0.0782, 0.1179, 0.1155], ["O", 0.7153, 0.2325, 0.3642], ["O", 0.5856, 0.8557, 0.166], ["Ti", 0.2875, 0.6005, 0.7348], ["O", 0.9802, 0.5242, 0.9493], ["Al", 0.4767, 0.0135, 0.4982], ["O", 0.3344, 0.6466, 0.8918], ["O", 0.9814, 0.6716, 0.5303], ["Al", 0.1708, 0.1675, 0.9965], ["O", 0.7509, 0.0106, 0.7605], ["O", 0.1084, 0.7411, 0.9604], ["O", 0.3592, 0.9056, 0.519], ["Ti", 0.1312, 0.4362, 0.9814], ["Al", 0.7202, 0.6364, 0.91], ["Al", 0.6194, 0.9755, 0.2542], ["Al", 0.2326, 0.1944, 0.7189], ["O", 0.279, 0.0536, 0.9997], ["O", 0.125, 0.1507, 0.8474], ["O", 0.1427, 0.8752, 0.2469], ["Al", 0.8889, 0.588, 0.0632], ["O", 0.5765, 0.1189, 0.2147], ["Al", 0.1103, 0.6118, 0.4923], ["Al", 0.1042, 0.347, 0.3863], ["O", 0.6307, 0.6237, 0.282], ["O", 0.1016, 0.8636, 0.6281], ["O", 0.2294, 0.6924, 0.4385], ["O", 0.7295, 0.4733, 0.4023], ["O", 0.9865, 0.0597, 0.3189], ["O", 0.6511, 0.5344, 0.6043], ["O", 0.4893, 0.4413, 0.9927], ["O", 0.8655, 0.5183, 0.2051], ["Al", 0.0444, 0.9869, 0.1966], ["Al", 0.7067, 0.8969, 0.5053], ["O", 0.7136, 0.3677, 0.8671], ["O", 0.6454, 0.3878, 0.1821], ["O", 0.4247, 0.141, 0.4136], ["O", 0.3979, 0.5141, 0.6919], ["O", 0.6035, 0.1653, 0.8155], ["Ti", 0.3676, 0.742, 0.473], ["O", 0.5784, 0.6617, 0.8812], ["Al", 0.5064, 0.4774, 0.5918], ["O", 0.183, 0.474, 0.829], ["Ti", 0.3581, 0.3773, 0.0816], ["O", 0.0347, 0.6345, 0.1573], ["O", 0.7733, 0.3317, 0.6069], ["Ti", 0.4858, 0.2302, 0.7256], ["O", 0.9743, 0.9483, 0.8438], ["O", 0.2653, 0.8724, 0.8296], ["O", 0.5963, 0.9011, 0.6168], ["Ti", 0.9383, 0.2891, 0.6171], ["O", 0.7711, 0.988, 0.2661], ["Al", 0.9328, 0.5622, 0.8015], ["O", 0.2345, 0.4867, 0.0929], ["O", 0.8505, 0.8695, 0.6039], ["Al", 0.7271, 0.2144, 0.8992], ["O", 0.7168, 0.7502, 0.4587], ["Al", 0.2976, 0.8771, 0.2244], ["O", 0.8707, 0.1731, 0.9047], ["O", 0.9712, 0.7112, 0.7759], ["O", 0.9951, 0.8808, 0.086], ["O", 0.1741, 0.543, 0.6171], ["O", 0.9824, 0.29, 0.4714], ["Al", 0.0127, 0.5112, 0.2512], ["Al", 0.6484, 0.3988, 0.0162], ["Al", 0.4688, 0.598, 0.9581], ["Al", 0.4276, 0.1383, 0.2554], ["O", 0.7338, 0.5364, 0.0307], ["Al", 0.7191, 0.4998, 0.2494], ["O", 0.6676, 0.2419, 0.0371], ["O", 0.9412, 0.1322, 0.6752], ["Ti", 0.3395, 0.0239, 0.8618], ["O", 0.5169, 0.1023, 0.6248], ["O", 0.247, 0.3192, 0.4119], ["O", 0.3179, 0.7315, 0.6477], ["Ti", 0.5974, 0.0006, 0.7417], ["Al", 0.9781, 0.1033, 0.8298], ["O", 0.0444, 0.3093, 0.0158], ["O", 0.3607, 0.0092, 0.2279], ["Al", 0.107, 0.7707, 0.1256], ["O", 0.2577, 0.3003, 0.9882], ["O", 0.7815, 0.564, 0.7876]]}, "structure_after_r2scan": {"lattice_angstrom": [[11.263, -0.036, -0.013], [-0.036, 11.479, 0.206], [-0.013, 0.206, 11.466]], "sites_fractional": [["O", 0.396, 0.7841, 0.3061], ["O", 0.4803, 0.6181, 0.4847], ["O", 0.5865, 0.9501, 0.4027], ["Al", 0.6859, 0.2381, 0.1995], ["O", 0.3475, 0.2643, 0.6281], ["Ti", 0.2482, 0.8892, 0.6534], ["Al", 0.1189, 0.4262, 0.7005], ["O", 0.9642, 0.4395, 0.7085], ["Ti", 0.8417, 0.1028, 0.3461], ["Ti", 0.6513, 0.6159, 0.4571], ["O", 0.8399, 0.72, 0.9702], ["O", 0.3603, 0.1833, 0.8272], ["O", 0.4648, 0.6512, 0.0978], ["O", 0.2635, 0.0436, 0.6933], ["O", 0.2685, 0.7963, 0.0936], ["Ti", 0.9695, 0.8202, 0.9192], ["Al", 0.7063, 0.4365, 0.7249], ["Ti", 0.5223, 0.7292, 0.2124], ["O", 0.4895, 0.9569, 0.8557], ["Al", 0.6824, 0.3378, 0.4684], ["O", 0.3897, 0.2768, 0.2009], ["Al", 0.9876, 0.2441, 0.1482], ["Al", 0.97, 0.7763, 0.6263], ["Al", 0.3797, 0.2718, 0.4769], ["O", 0.0466, 0.3529, 0.2431], ["O", 0.8456, 0.2085, 0.1969], ["O", 0.5562, 0.3723, 0.7094], ["O", 0.0782, 0.503, 0.3881], ["Al", 0.8498, 0.0121, 0.6416], ["O", 0.7887, 0.0448, 0.5012], ["O", 0.5176, 0.3627, 0.4847], ["O", 0.117, 0.2845, 0.6613], ["Al", 0.2598, 0.7681, 0.945], ["O", 0.0792, 0.1203, 0.1116], ["O", 0.7162, 0.2339, 0.3666], ["O", 0.588, 0.8619, 0.1652], ["Ti", 0.286, 0.6003, 0.7357], ["O", 0.9811, 0.5317, 0.9464], ["Al", 0.4861, 0.0095, 0.5062], ["O", 0.3299, 0.6432, 0.8936], ["O", 0.9778, 0.6707, 0.527], ["Al", 0.1811, 0.1538, 0.9956], ["O", 0.7555, 0.9975, 0.7627], ["O", 0.1066, 0.7436, 0.9609], ["O", 0.3598, 0.9061, 0.5182], ["Ti", 0.1257, 0.4358, 0.9823], ["Al", 0.7191, 0.6382, 0.9029], ["Al", 0.6239, 0.9765, 0.2549], ["Al", 0.2319, 0.1928, 0.721], ["O", 0.2791, 0.035, 0.9964], ["O", 0.1244, 0.1527, 0.8505], ["O", 0.1387, 0.8739, 0.2437], ["Al", 0.8885, 0.5892, 0.0601], ["O", 0.577, 0.1194, 0.2185], ["Al", 0.1074, 0.6101, 0.4901], ["Al", 0.1049, 0.3466, 0.3888], ["O", 0.6335, 0.6273, 0.2797], ["O", 0.1021, 0.8653, 0.6162], ["O", 0.2266, 0.694, 0.4351], ["O", 0.7291, 0.4734, 0.4028], ["O", 0.9932, 0.0642, 0.3163], ["O", 0.6511, 0.5347, 0.6031], ["O", 0.4873, 0.443, 0.994], ["O", 0.8647, 0.516, 0.2024], ["Al", 0.0408, 0.9874, 0.1935], ["Al", 0.7085, 0.8977, 0.5067], ["O", 0.7148, 0.369, 0.8687], ["O", 0.6439, 0.3901, 0.1834], ["O", 0.4282, 0.1386, 0.4197], ["O", 0.3962, 0.5146, 0.6919], ["O", 0.609, 0.1612, 0.8181], ["Ti", 0.3661, 0.7432, 0.4713], ["O", 0.5753, 0.6625, 0.8738], ["Al", 0.504, 0.4766, 0.5918], ["O", 0.1838, 0.4679, 0.8297], ["Ti", 0.3557, 0.3734, 0.0839], ["O", 0.0337, 0.6361, 0.1557], ["O", 0.7713, 0.3323, 0.6088], ["Ti", 0.4867, 0.2296, 0.7282], ["O", 0.9803, 0.9495, 0.8331], ["O", 0.2677, 0.8664, 0.8246], ["O", 0.5912, 0.9117, 0.6129], ["Ti", 0.9366, 0.29, 0.6181], ["O", 0.7778, 0.9881, 0.2702], ["Al", 0.9345, 0.564, 0.7981], ["O", 0.234, 0.4819, 0.0935], ["O", 0.849, 0.8665, 0.6033], ["Al", 0.7261, 0.2171, 0.9061], ["O", 0.7119, 0.7529, 0.4594], ["Al", 0.2959, 0.8803, 0.221], ["O", 0.867, 0.1651, 0.909], ["O", 0.9768, 0.7121, 0.7715], ["O", 0.9933, 0.8853, 0.0796], ["O", 0.1716, 0.5441, 0.6181], ["O", 0.9798, 0.289, 0.4725], ["Al", 0.0136, 0.5099, 0.2494], ["Al", 0.648, 0.4007, 0.0174], ["Al", 0.4681, 0.5985, 0.958], ["Al", 0.4271, 0.1374, 0.2627], ["O", 0.7331, 0.5372, 0.0252], ["Al", 0.7173, 0.5009, 0.2503], ["O", 0.665, 0.245, 0.0416], ["O", 0.9391, 0.1335, 0.6778], ["Ti", 0.3421, 0.0152, 0.8579], ["O", 0.5196, 0.1072, 0.6283], ["O", 0.2489, 0.3171, 0.4143], ["O", 0.3166, 0.7309, 0.6451], ["Ti", 0.6012, 0.0035, 0.7447], ["Al", 0.976, 0.1036, 0.8323], ["O", 0.0256, 0.3225, 0.0186], ["O", 0.3511, 0.0157, 0.2293], ["Al", 0.1046, 0.7741, 0.1235], ["O", 0.2531, 0.2927, 0.9964], ["O", 0.7813, 0.5669, 0.7837]]}, "run_times": ["r²SCAN and HSE06 on the channel in our DFT code, 2 runs (3 to 12 atoms): 24 to 45 s each on 16 vCPUs (AMD EPYC, Intel Xeon).", "melt, quench and vibrations of the glass with PET-MAD, 6 runs (114 atoms): 2,612 to 3,048 s each on 4 vCPUs (AMD EPYC).", "r²SCAN relaxation of the glass in our DFT code, 6 runs (114 atoms): 104 to 600 s each on 16 vCPUs (AMD EPYC, Intel Xeon).", "levels of the glass in our DFT code, once with HSE06 and twice with dielectric-dependent PBE0, 6 runs (114 atoms): 201 to 953 s each on 16 vCPUs (AMD EPYC).", "melt and quench of the film with PET-MAD, 16 runs (150 atoms): 995 to 2,243 s each on 4 vCPUs (AMD EPYC, Intel Xeon).", "relaxation of the sheet on the film with PET-MAD and D3, 16 runs (186 atoms): 412 to 1,109 s each on 4 vCPUs (AMD EPYC).", "r²SCAN+rVV10 relaxation of the stack in our DFT code, 16 runs (186 atoms): 77 to 430 s each on 16 vCPUs (AMD EPYC, Intel Xeon)."]}